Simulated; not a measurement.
{"formula": "Mg5Sn2Si2", "space_group": "Cmce", "property": "optical response and colour of a metal", "method": {"name": "r²SCAN", "program": "dft", "known_error": "In our tests on 21 metals, its reflectance near 633 nm missed the measured one by 4 percentage points in the median, but by 19 to 28 in copper, TiN and AuAl₂, and in an earlier test by 38 in VN."}, "notes": ["The spectrum is that of independent particles, without local fields or spin–orbit coupling. The free electrons' damping isn't calculated, but taken as 0.1 eV. The transitions between bands are smeared by 0.1 eV, and their lifetimes, which would smooth peaks and dips, are left out.", "A reflectance is a flat surface's at normal incidence, and the colour is that of its mirror reflection in daylight. They and ε are means over polarisations. The film is free-standing and has that mean ε, and the sunlight is AM1.5G. The sphere is far smaller than the wavelength, and a value for a range is a mean over photon energy.", "The lowest plasmon is taken as the first energy at which ε₁ rises through zero with an ε₂ under 2, or under 5 if that zero is sharp. The strongest peak of energy loss can lie far higher. Over 8 eV ε₁ often grazes zero, so the plasmon can be many eV wide, and another zero could have counted. Its energy hasn't been tested against measurement."], "structure": {"cell": {"a": 16.226, "b": 6.849, "c": 6.873}, "sites": [["Mg", "4a", 0, 0, 0], ["Mg", "16g", 0.121, 0.1797, 0.3198], ["Sn", "8d", 0.2335, 0, 0], ["Si", "8f", 0, 0.1217, 0.6221]], "relaxed_in": "r²SCAN", "starting_structure": "a calculated one from the Alexandria database"}, "values": {"unscreened_plasma_energy_of_free_electrons_eV": 4.38, "least_unscreened_plasma_energy_over_polarisations_eV": 0.89, "polarisation_of_plasmon_and_onset": "along c", "lowest_plasmon_eV": 13.74, "interband_onset_eV": null, "reflectance_percent": {"450 nm": 65, "550 nm": 62, "633 nm": 62, "650 nm": 63}, "permittivity_at_633_nm": {"ε1": -2.4, "ε2": 32}, "interband_ε2": {"0.5 eV": 44, "0.75 eV": 33, "1 eV": 27, "1.25 eV": 26, "1.5 eV": 37, "2 eV": 31, "3 eV": 21, "5 eV": 4.3}, "plasmonic_quality_−ε1/ε2_at_633_nm": 0.07, "colour_CIELAB": {"L*": 83, "a*": 2, "b*": -2, "C*": 3}, "sunlight_absorbed_by_an_opaque_piece_percent": 36, "daylight_through_a_10_nm_film_percent": 14, "width_of_hyperbolic_range_eV": 0.41, "absorption_of_a_small_sphere_in_water_um2_per_um3": {"400 to 700 nm": 9.7, "700 to 1350 nm": 3.6}, "mean_interband_ε2_from_800_to_2500_nm": 32}, "ground_state": {"method": "r²SCAN", "program": "dft", "energy_above_hull_meV_per_atom": 102, "magnetic_order": "none"}, "notes_on_the_results": {"notes": ["The free electrons' plasma energy is 4.38 eV (0.9 along a, 5.1 along b and 5.5 along c). The plasmon is given for light polarised along c, where the crystal conducts best. That polarisation's ε₁ first rises through zero at 1.29 eV, but with an ε₂ of 28 that is too damped to count as a plasmon. The lowest zero that is sharp, or has little loss, is the plasmon at 13.74 eV.", "Up to 8 eV, the mean ε₂ of the transitions between bands has a local peak of 41 at 1.6 eV. For light polarised along c, the ε₂ of the transitions between bands is already over 1 at 0.3 eV, the lowest energy that is looked at, so no onset is given. A clear window, in which it stays under 1 just above the plasmon, is looked for only where the plasmon lies under 5 eV.", "At 633 nm, by axis, ε is 0.62 + 43i along a, −3.4 + 27i along b and −4.3 + 27i along c. Depending on the polarisation, it reflects 65% along a, 61% along b and 61% along c, a contrast of 4 points.", "The absorption of a small sphere of it in water has no strong, clear peak between 0.5 and 5 eV, but rises to 77 μm² per μm³ by 5 eV. The sphere's plasmon needs ε₁ near −3.5 and a small ε₂.", "From 0.3 eV, the lowest energy that is looked at, to 0.71 eV the crystal is hyperbolic: ε₁ is negative for one polarisation and positive for another, and in both larger in size than ε₂. The loss matters least at 0.32 eV, where ε is 34 + 12i along a, −218 + 159i along b and −226 + 173i along c. Its upper end is set by the negative ε₁, and just beyond it ε is −47 + 47i along c."]}, "run_times": {"this_property": ["r²SCAN single point with independent-particle optics (18 atoms, 160 k-points, 80-point k-mesh for the optics, 197 bands, k·p interpolation between the k-points): 55 s on 16 vCPUs (Intel Xeon)."]}}